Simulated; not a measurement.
{"material": "amorphous Si₄₄H₃₈B₁₈ at 1.761 g/cm³", "nominal_atomic_percent": {"B": 18.0, "H": 38.0, "Si": 44.0}, "how_its_cells_were_made": "Learned potentials (NEPs) cooled 6 melts of about 138 atoms (starting temperature 2200 to 2400 K) at 5.1 to 84 K/ps, at the stated density. Of several coolings of each, the amorphous one of lowest energy was annealed by the learned potential PET-MAD. The amorphous ones were 6 from NEP89. VASP, in r²SCAN+rVV10 without spin, then relaxed each glass's atoms at 0 K. Springs hindered gas molecules from forming while it was hot. The density is an input. So fast a quench leaves far more dangling bonds than a real film has, and the composition may really crystallise or unmix.", "caution": "Some of these results are doubtful; see the notes after them.", "cells": 5, "density": {"method": "It's an input.", "g_per_cm3": 1.76}, "pressure": {"method": "The static pressure at that density, in r²SCAN+rVV10 by our DFT code.", "known_error": "It was within 1.5 GPa of VASP's in 19 films. It depends on the quench, and isn't a prediction of a deposited film's stress.", "gpa": 0.1}, "thermal_conductivity": {"method": "Calculated by the harmonic theory of Allen and Feldman, in r²SCAN+rVV10 without spin, by our plane-wave PAW DFT code. That relaxed each cell's atoms again at its volume, to 0.003 eV/Å, and found its force constants by perturbation theory, at 500 eV and the k-point (¼, ¼, ¼). They were interpolated to 4×4×4 wavevectors, with the long-ranged forces of the Born charges. Those forces are left out in cells 3, 4 and 5, where the filled and empty levels at that k-point, which may be a defect's, lie within 0.5 eV, and the levels there are smeared by 0.05 eV. A mode's diffusivity sums its couplings to the others by the heat flux, and we gave that sum's delta function a Gaussian's standard deviation of 1.2 to 1.3 meV, which is four spacings of the lower half of the modes. The modes have Bose–Einstein statistics, and the structure is frozen at every temperature. Anharmonicity, the long free paths of sound waves, any electrons' heat and a film's interfaces are left out.", "known_error": "It failed its check, and can read far too low. For 17 films of silicon nitride, silicon and carbon at room temperature, it gave a median 0.7 of the measured value, and 0.4 to 1.0 for eight in ten. It told them apart no better than one constant does. Hydrogenated silicon came out at a third of the measured value, and a bulk diamond-like carbon at under a tenth. Three carbon films read 0.8 to 1.5 at room temperature, and 0.4 to 0.9 at 100 K.", "numerical_tests": "In tests on ten networks' cells, more k-points moved the value at 300 K by 1% or less, and the Born charges' forces by up to 3%. Twice the atoms raised silicon's by 11%. VASP's force constants, with our own sum, agreed within about 1% in one cell.", "at_300_k_w_per_m_k": 0.449, "its_standard_error_over_the_cells": 0.009, "by_cell_at_300_k_w_per_m_k": {"1": 0.474, "2": 0.458, "3": 0.421, "4": 0.448, "5": 0.447}, "thermal_diffusivity_at_300_k_mm2_per_s": 0.265, "by_temperature_w_per_m_k": {"100 K": 0.286, "150 K": 0.36, "200 K": 0.404, "250 K": 0.431, "300 K": 0.449, "400 K": 0.471, "500 K": 0.483, "600 K": 0.489}}, "minimum_thermal_conductivity": {"method": "Cahill and Pohl's formula, for comparison, with the speeds of sound from Voigt's averages of VASP's r²SCAN+rVV10 elastic constants. For those a learned potential proposed how the ions follow a strain.", "known_error": "For 17 films, the value at 300 K was a median 0.75 of the measured one, and 0.55 to 1.5 for eight in ten. It told them apart no better than one constant does.", "longitudinal_and_transverse_speeds_km_per_s": [6.32, 3.72], "at_300_k_w_per_m_k": 1.1, "at_high_temperature_w_per_m_k": 1.3}, "thermodynamics": {"method": "Our harmonic sums over the same r²SCAN+rVV10 modes of our DFT code, at constant volume.", "known_error": "They weren't checked against measurements. They leave out anharmonicity, expansion, the glass transition and the configurational entropy.", "heat_capacity_j_per_g_k": {"100 K": 0.339, "150 K": 0.532, "200 K": 0.704, "250 K": 0.848, "300 K": 0.965, "400 K": 1.13, "500 K": 1.24, "600 K": 1.32}, "vibrational_entropy_at_300_k_j_per_k_and_mole_of_atoms": 13.3, "zero_point_energy_mev_per_atom": 133.0}, "vibrations": {"method": "Our sums over the same harmonic r²SCAN+rVV10 modes and Allen–Feldman diffusivities of our DFT code, with the cells pooled. A participation ratio is 1 where all atoms share a mode's energy equally.", "known_error": "They weren't checked against measurements. In four cells of various glasses, VASP's wavenumbers agreed within about 5 cm⁻¹ (root mean square). So small a cell describes the lowest band poorly, and overstates a localised mode's participation ratio.", "columns": ["per cent of the modes", "their mean diffusivity in mm²/s", "per cent of the conductivity at 300 K", "their mean participation ratio at Γ", "per cent of the infrared intensity at Γ, by the Born charges of cells 1 and 2"], "by_wavenumber_per_cm": {"0 to 200": [19.3, 0.547, 68.2, 0.32, 3.2], "200 to 400": [17.0, 0.232, 22.3, 0.25, 4.5], "400 to 600": [21.9, 0.076, 7.4, 0.17, 12.1], "600 to 800": [15.9, 0.041, 2.0, 0.09, 23.6], "800 to 1000": [9.7, 0.01, 0.2, 0.06, 5.6], "1000 to 1200": [2.7, 0.002, 0.0, 0.03, 3.0], "1200 to 1400": [0.3, 0.043, 0.0, 0.01, 10.4], "1400 to 1600": [0.7, 0.002, 0.0, 0.01, 5.8], "1600 to 1800": [0.3, 0.009, 0.0, 0.01, 9.2], "1800 to 2000": [0.6, 0.001, 0.0, 0.01, 2.7], "2000 to 2200": [3.7, 0.002, 0.0, 0.01, 9.6], "2200 to 2400": [2.4, 0.002, 0.0, 0.01, 3.0], "2400 to 2600": [3.2, 0.001, 0.0, 0.01, 4.1], "2600 to 2800": [2.4, 0.002, 0.0, 0.01, 3.0]}}, "notes_on_the_results": {"caution": ["Some or all of this glass's cells have partly unmixed, into domains about as wide as a cell. So the values can depend on the cell's size, and needn't be a uniform glass's."], "remarks": ["At this density 1 of the 6 melts ended with a large hole, or with no network that runs through the cell in all three directions, and is left out."]}, "run_times": ["r²SCAN+rVV10 relaxation, perturbation theory with a field and Allen–Feldman sums in our DFT code, 2 runs (133 to 139 atoms): 1,657 to 2,079 s each on 16 vCPUs (AMD EPYC).", "r²SCAN+rVV10 relaxation, perturbation theory and Allen–Feldman sums in our DFT code, 3 runs (139 atoms): 1,704 to 2,137 s each on 16 vCPUs (AMD EPYC)."]}